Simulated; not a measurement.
{"formula": "K2CuSb", "space_group": "Cmcm", "property": "Mössbauer parameters", "of": {"nucleus": "121Sb"}, "method": {"name": "r²SCAN+rVV10", "program": "dft", "known_error": "In our tests its isomer shifts missed 16 measured ones by 0.5 mm/s on average, and its quadrupole couplings missed 83 measured ones of various elements, three of them Sb's, by 10% in the median."}, "notes": ["The parameters are for atoms at rest. Velocities are for the γ ray of 37.13 keV. The coupling is eQVzz, for the ground level's tabulated quadrupole moment Q of −543 mb (Stone, IAEA, INDC(NDS)-0833, 2021).", "The isomer shift is against InSb, from the density at the nucleus by a straight line that is fitted to the measured shifts of 16 sites. In our tests that line put InSb itself at +0.47 mm/s, and not at zero. How well it ranks similar crystals hasn't been tested.", "Spin–orbit coupling is left out, which can move the gradients at and beside Sb. In our tests it moved some heavy elements' by next to nothing, and Bi's in Bi₂Se₃ by over half.", "Where the asymmetry is near 1, the signs and Vzz's axis say little.", "The remaining notes are on the crystal's structure and ground state.", "The gap in r²SCAN+rVV10 is typically 20 to 30% too narrow, by our tests."], "values": {"sites": {"Sb": {"isomer_shift_mm_per_s": 1.42, "quadrupole_coupling_mm_per_s": 0.75, "Vzz_1e21_V_per_m2": -1.71, "asymmetry": 0.93, "Vzz_axis": "along a"}}}, "structure": {"cell": {"a": 10.451, "b": 7.86, "c": 6.164}, "sites": [["K", "8g", 0.168, 0.3445, 0.25], ["Cu", "4a", 0, 0, 0], ["Sb", "4c", 0, 0.7506, 0.25]], "relaxed_in": "r²SCAN+rVV10", "starting_structure": "a calculated one from the Materials Project"}, "ground_state": {"method": "r²SCAN+rVV10", "program": "dft", "energy_above_hull_meV_per_atom": 30, "magnetic_order": "none"}, "notes_on_the_results": {"notes": ["By Löwdin's projections, Sb's valence shell holds 1.71 s and 4.61 p electrons, of which the p orbital along the axis of Vzz holds 1.62 electrons, and the two across it 1.50 each on average. These counts move charge from anions to cations, so they compare only between sites with like neighbours, and to about 0.03 electron. In our tests an imbalance of under 0.2 electron followed the gradient poorly. In a few test crystals an s electron was worth about −19 mm/s of shift, and a p electron +1."]}, "run_times": {"this_property": ["r²SCAN+rVV10 single point with electric field gradients (8 atoms, 144 k-points): 17 s on 4 vCPUs (AMD EPYC).", "r²SCAN+rVV10 single point (8 atoms, 144 k-points): 26 s on 4 vCPUs (AMD EPYC).", "Together these used 2.9 vCPU-minutes."]}}